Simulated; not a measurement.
{"formula": "Cu2HgO4", "space_group": "I4_1/a", "property": "point defect", "of": {"defect": "Cu vacancy"}, "method": {"name": "HSE06 supercell at one k-point, with the atoms held where r²SCAN left them after a search in PBEsol, and corrected for its size", "program": "VASP 6.6.1, with our DFT code for the band gap and the permittivities, and pydefect 0.10.1 for the correction"}, "notes": ["Charges from +1 to −3 were calculated, in a supercell of 84 atoms whose images lie 10.2 Å apart. There, at one mean-value k-point, away from Γ, VASP relaxed 36 defect structures with PBEsol, and then, with r²SCAN, the best at each charge that the defect held. A relaxation stops, often at its first step in the second functional, once it is predicted to gain under 4 meV more in the first or 8 meV in the second, and that gain is counted. One that runs out of steps may have up to 50 meV left. The size correction (after Kumagai and Oba) uses a static permittivity of 14.0 to 18.8 by axis, from our DFT code's perturbation theory with r²SCAN. That functional gives this crystal a direct gap of only 0.51 eV, so the permittivity is a rough one, from a coarse k-mesh that avoids the points of high symmetry.", "At a charge of −1 or above, the vacancy's holes can bond the anions around it in many ways. So further starting structures brought those anions together, or moved one towards the empty site. The most promising new structures, if any, were also relaxed in r²SCAN, and count where it finds them clearly lower. A still lower one isn't ruled out."], "caution": "Some of these results are doubtful; see the notes after them.", "values": {"host_band_gap_eV": 1.61, "stable_charges": null, "transition_levels": [{"charges": "+1/0", "above_valence_band_eV": null, "below_conduction_band_eV": null}, {"charges": "0/-1", "above_valence_band_eV": null, "below_conduction_band_eV": null}]}, "structure": {"origin_choice": 2, "cell": {"a": 5.762, "c": 9.348}, "sites": [["Cu", "8c", 0, 0, 0], ["Hg", "4b", 0, 0.25, 0.625], ["O", "16f", 0.1367, 0.0211, 0.824]], "relaxed_in": "r²SCAN", "starting_structure": "a calculated one, made by putting other elements into a structure from the Materials Project or the Crystallography Open Database and relaxing it with the learned potential PET-OMat"}, "ground_state": {"method": "r²SCAN", "program": "our DFT code", "energy_above_hull_meV_per_atom": 0, "magnetic_order": "none"}, "notes_on_the_results": {"notes": ["VASP then ran HSE06 on three of the defect's structures and on the perfect cell, with the atoms held. Those are the states that were stable in r²SCAN or might become so, and the hybrid hasn't tested any other charge. The valence-band top is the perfect cell's highest level, moved by r²SCAN's step from its k-point to the true top, and the gap of 1.6 eV is HSE06's by our DFT code. These values leave out spin–orbit coupling, which narrows the ground state's gap by 0.02 eV.", "As the Fermi level rises through the gap, the defect's charge seems to go from +1 to 0, then −1. (+1/0) isn't settled: at a charge of 0, no state was found that holds its electron, but with a calculated band mass of 3.9 free-electron masses that would be bound too tightly for a hydrogen-like model. Whatever that state's energy, the charges +1 and −1 cross 1.50 eV above the valence-band top and 0.10 eV below the conduction-band bottom, so the donor level is at least that deep. (0/−1) isn't settled: at a charge of 0, no state was found that holds its electron, but with a calculated band mass of 3.9 free-electron masses that would be bound too tightly for a hydrogen-like model. The charge of −1 may not be stable at all, since the state at a charge of 0 may lie lower.", "Counting from the valence-band top, the study from r²SCAN's energies, in the same gap, has (+1/−1) unsettled at 1.43 eV.", "At a charge of −1, its 4 nearest O (at first 1.83 Å away) move by up to 0.2 Å outwards and 0.5 Å inwards, and two O have formed a bond of 1.40 Å. At a charge of +1, its 4 nearest O (at first 1.83 Å away) move by 0.2 to 0.5 Å inwards, and 4 atoms have between them formed 2 O–O bonds of 1.40 Å.", "At a charge of 0, HSE06 leaves a force of 0.8 eV/Å, net of any in the perfect cell, on an atom of a localised state that misses being stable by 0.38 eV, so that state might gain up to some tenths of an eV by relaxing.", "These further numbers aren't settled. By HSE06's own states, at +1, 0 and −1, (+1/0) lies 0.22 eV inside the conduction band.", "The remaining notes are on the crystal's structure and ground state.", "Learned potentials relaxed some other structures of this formula and put them higher, and DFT didn't calculate them, so one may still be lower.", "In r²SCAN, a gap as narrow as this crystal's is often half the real one, or less."], "on_the_method": {"known_error": "This sort of defect wasn't checked systematically, but donors' levels deeper than 0.1 eV were 0.3 eV from measured ones on average, and anion vacancies' 0.5 eV."}}, "run_times": {"this_property": ["Our DFT code, r²SCAN single point (14 atoms, 4×4×4 k-mesh): 6 s on 4 vCPUs (Intel Xeon).", "Our DFT code, HSE06 single point with band energies (14 atoms, 5×5×5 k-mesh, bands at 1 k-point): 1.8 min on 16 vCPUs (Intel Xeon).", "Our DFT code, r²SCAN single point with band energies (14 atoms, 5×5×5 k-mesh, bands at 4 k-points): 6 s on 4 vCPUs (Intel Xeon).", "Our DFT code, r²SCAN DFPT permittivity and Born charges with their ground state (14 atoms, 4×4×4 k-mesh): 4.7 min on 16 vCPUs (Intel Xeon).", "Our DFT code, r²SCAN DFPT Γ-point phonons with their ground state (14 atoms, 4×4×4 k-mesh): 16 min on 16 vCPUs (Intel Xeon).", "pydefect, finite-size charge corrections, 36 runs: 2 to 3 s each on 4 vCPUs, summing to 75 s.", "Its runs, timed or not, include those on the perfect crystal, and the semilocal search for the defect's structures."]}}